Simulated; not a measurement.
{"formula": "U2Ru2Sn", "space_group": "P4/mbm", "property": "optical response and colour of a metal", "method": {"name": "r²SCAN", "program": "dft", "known_error": "In our tests on 21 metals, its reflectance near 633 nm missed the measured one by 4 percentage points in the median, but by 19 to 28 in copper, TiN and AuAl₂, and in an earlier test by 38 in VN."}, "notes": ["The spectrum is that of independent particles, without local fields or spin–orbit coupling. The free electrons' damping isn't calculated, but taken as 0.1 eV. The transitions between bands are smeared by 0.1 eV, and their lifetimes, which would smooth peaks and dips, are left out.", "A reflectance is a flat surface's at normal incidence, and the colour is that of its mirror reflection in daylight. They and ε are means over polarisations. The film is free-standing and has that mean ε, and the sunlight is AM1.5G. The sphere is far smaller than the wavelength, and a value for a range is a mean over photon energy.", "These are the figures of the magnetic order that is given, and can change much with that order. The plasma energy and colour can be far off if the moments are false. Correlation, which makes the electrons of a narrow f band heavier, is left out, so the real plasma energies are probably lower. r²SCAN misplaces the f levels of uranium, so the transitions from or to them are unreliable.", "The lowest plasmon is taken as the first energy at which ε₁ rises through zero with an ε₂ under 2, or under 5 if that zero is sharp. The strongest peak of energy loss can lie far higher. Over 8 eV ε₁ often grazes zero, so the plasmon can be many eV wide, and another zero could have counted. Its energy hasn't been tested against measurement.", "The remaining notes are on the crystal's structure and ground state.", "A partly filled 5f shell has several states in r²SCAN, and a calculation can end in one that is up to 0.1 eV per atom above the lowest, with another gap and another ranking of the magnetic orders. In our tests, r²SCAN's volumes for metals with moments on uranium ran from 4% too small to 7% too large.", "DFT can miss strong correlation in the 5f bands of uranium, so the real states at the Fermi level may be quite different.", "r²SCAN can give a metal moments that are too large, or that the real one lacks, and can choose the wrong order."], "caution": "The crystal's structure or ground state is in some doubt; see the notes after the results.", "values": {"unscreened_plasma_energy_of_free_electrons_eV": 2.79, "least_unscreened_plasma_energy_over_polarisations_eV": 2.68, "polarisation_of_plasmon_and_onset": "along c", "lowest_plasmon_eV": 16.01, "interband_onset_eV": null, "reflectance_percent": {"450 nm": 58, "550 nm": 60, "633 nm": 60, "650 nm": 60}, "permittivity_at_633_nm": {"ε1": 2.5, "ε2": 33}, "interband_ε2": {"0.5 eV": 82, "0.75 eV": 59, "1 eV": 52, "1.25 eV": 42, "1.5 eV": 38, "2 eV": 32, "3 eV": 21, "5 eV": 13}, "colour_CIELAB": {"L*": 82, "a*": 0, "b*": 2, "C*": 2}, "sunlight_absorbed_by_an_opaque_piece_percent": 38, "daylight_through_a_10_nm_film_percent": 14, "width_of_hyperbolic_range_eV": 0.0, "absorption_of_a_small_sphere_in_water_um2_per_um3": {"400 to 700 nm": 10, "700 to 1350 nm": 3.4}, "mean_interband_ε2_from_800_to_2500_nm": 53}, "structure": {"cell": {"a": 7.533, "c": 3.559}, "sites": [["U", "4g", 0.1644, 0.6644, 0], ["Ru", "4h", 0.3573, 0.8573, 0.5], ["Sn", "2b", 0, 0, 0.5]], "relaxed_in": "r²SCAN", "starting_structure": "a calculated one from the Materials Project"}, "ground_state": {"method": "r²SCAN", "program": "dft", "energy_above_hull_meV_per_atom": 14, "magnetic_order": "ferromagnetic"}, "notes_on_the_results": {"notes": ["The free electrons' plasma energy is 2.79 eV (2.7 across c and 3.0 along c). The plasmon is given for light polarised along c, where the crystal conducts best. That polarisation's ε₁ first rises through zero at 0.34 eV, but with an ε₂ of 126 that is too damped to count as a plasmon. The lowest zero that is sharp, or has little loss, is the plasmon at 16.01 eV.", "For light polarised along c, the ε₂ of the transitions between bands is already over 1 at 0.3 eV, the lowest energy that is looked at, so no onset is given. A clear window, in which it stays under 1 just above the plasmon, is looked for only where the plasmon lies under 5 eV.", "At 633 nm, by axis, ε is 4.0 + 31i across c and −0.56 + 37i along c. Depending on the polarisation, it reflects 59% across c and 63% along c, a contrast of 5 points by the unrounded values.", "The absorption of a small sphere of it in water has no strong, clear peak between 0.5 and 5 eV, but rises to 41 μm² per μm³ by 5 eV. The sphere's plasmon needs ε₁ near −3.5 and a small ε₂.", "From 1.89 eV to 2.43 eV, ε₁ is negative for one polarisation and positive for another, and that is the widest of several such stretches. But to count as hyperbolic it has to be larger in size than ε₂ in both, and no such range is 0.05 eV wide. Within that stretch it comes nearest at 2.17 eV, where ε is 2.1 + 30i across c and −2.6 + 35i along c.", "The remaining notes are on the crystal's structure and ground state.", "The ground state's moments on uranium are the spins alone, without the orbital moments that spin–orbit coupling brings. The real moments on uranium, and their order, may be quite different, and in many such metals they vanish.", "Spin–orbit coupling takes the ground state's density of states at the Fermi level from 0.97 to 1.20 per eV per atom. So large a change may come from a sharp peak, and is then unreliable."]}, "run_times": {"this_property": ["r²SCAN single point with independent-particle optics (10 atoms, 512 k-points, 127 empty bands, spin-polarised): 29 min on 16 vCPUs (AMD EPYC)."]}}